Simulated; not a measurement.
{"formula": "TcHICl6", "space_group": "P1", "property": "orbital make-up of the electronic states", "method": {"name": "r²SCAN+rVV10, with Löwdin's projections of the states", "program": "our DFT code", "known_error": "In our tests on 61 crystals, our DFT code and VASP agreed within 0.05 eV on a centre and 1 point on a share nine times in ten, but another choice of orbitals often changes a share by 10 to 60% of itself, and typically moves a centre by 0.1 eV, or by 0.3 for an early metal's d and 0.7 for a metal's p."}, "notes": ["Our DFT code projects the states on free atoms' orbitals, made orthogonal by Löwdin's method, and our own script averages over energy, so counts and shares are approximate.", "A shell's centre is the mean energy of the middle 80% of its filled states, over all its element's atoms, and its marks are the means around their 10% and 90% points. Its count includes its share of the bonds, so a formally empty shell has one too.", "Energies are from the valence-band top, and states are counted down to −12 eV, or −17 for I 5p and Cl 3p. A shell may have gaps between its marks, so its centre is a mean and needn't be a level. Weight in a distant band can pull a mark far out, and the centre too.", "The shares of the highest filled and the lowest empty state are means over any states that are degenerate with them. Those within 0.3 eV can differ, since a flatter band nearby can outweigh that state.", "The rest of the states lies in shells that aren't named, such as most elements' outer s, or in no orbital, as between the atoms. Most metals' empty p shells aren't projected on, so their neighbours' counts and shares take in part of that weight.", "These states are calculated without spin–orbit coupling, which would split I 5p.", "The remaining notes are on the crystal's structure and ground state.", "Without a U, the gap in r²SCAN+rVV10 of a compound with moments on an open d shell can be several times too narrow.", "r²SCAN+rVV10 can choose the wrong magnetic order, or give one to a crystal that really has none."], "structure": {"cell": {"a": 6.127, "b": 6.145, "c": 7.658, "alpha": 87.74, "beta": 84.48, "gamma": 59.97}, "sites": [["Tc", "1a", 0, 0, 0], ["H", "1a", 0.4982, 0.0185, 0.0273], ["I", "1a", 0.829, 0.3233, 0.5044], ["Cl", "1a", 0.0195, 0.7139, 0.8127], ["Cl", "1a", 0.2452, 0.7205, 0.1974], ["Cl", "1a", 0.336, 0.0162, 0.8433], ["Cl", "1a", 0.6249, 0.0199, 0.1694], ["Cl", "1a", 0.6918, 0.341, 0.8318], ["Cl", "1a", 0.9462, 0.3474, 0.1772]], "relaxed_in": "r²SCAN+rVV10", "starting_structure": "a calculated one from the Alexandria database"}, "values": {"filled_shells": {"Tc 4d": {"electrons_per_atom": 5.2, "centre_eV": -3.06, "lower_mark_eV": -4.8, "upper_mark_eV": -0.4}, "H 1s": {"electrons_per_atom": 0.5, "centre_eV": -6.65, "lower_mark_eV": -6.8, "upper_mark_eV": -4.9}, "I 5p": {"electrons_per_atom": 4.7, "centre_eV": -1.14, "lower_mark_eV": -4.9, "upper_mark_eV": -0.2}, "Cl 3p": {"electrons_per_atom": 5.3, "centre_eV": -2.77, "lower_mark_eV": -5.1, "upper_mark_eV": -1.0}}, "shares_within_0.3_eV_of_the_valence_band_top_percent": {"I 5p": 46, "Cl 3p": 35, "Tc 4d": 18, "the rest": 1}, "shares_within_0.3_eV_of_the_conduction_band_bottom_percent": {"Tc 4d": 69, "Cl 3p": 23, "I 5p": 6, "the rest": 3}, "shares_of_the_highest_filled_state_percent": {"Cl 3p": 41, "I 5p": 31, "Tc 4d": 27, "the rest": 1}, "shares_of_the_lowest_empty_state_percent": {"Tc 4d": 66, "Cl 3p": 21, "I 5p": 9, "H 1s": 1, "the rest": 3}}, "ground_state": {"method": "r²SCAN+rVV10", "program": "our DFT code", "energy_above_hull_meV_per_atom": 35, "magnetic_order": "antiferromagnetic"}, "run_times": {"this_property": ["Our DFT code, r²SCAN+rVV10 single point with density of states (18 atoms, 45 k-points, 420-point k-mesh for the density of states, spin-polarised): 2.3 min on 16 vCPUs (Intel Xeon)."]}}